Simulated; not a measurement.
{"reaction": "WCl2(OH)4 → WCl2(OH)3 + OH", "what": "Loss of OH from dichlorotetrahydroxotungsten as a radical, in the gas", "ligands": {"OH": "hydroxo"}, "about": "Each species is calculated as one uncharged molecule in vacuum, in its lowest form found, whatever its form in a real solid, liquid or vapour. Molecules are chosen to fill series, and some have never been made.", "series": ["Loss of X from WCl2X4 as a radical, in the gas", "Loss of OH from W(OH)ₙCl₆₋ₙ as a radical, in the gas"], "method": {"program": "The DFT code, in Gaussian basis sets, with all electrons and scalar relativity (X2C).", "structures": "Shapes, conformers and spins were searched with the learned potential OrbMol-v2. The lowest few of each spin were then relaxed in PBE0-D3(BJ), which also gave the harmonic vibrations. That used x2c-TZVPPall on C and H, and the energies' basis on other atoms.", "energies": "Single points on those structures, each with a search for lower electronic states, in x2c-TZVPPall (quadruple zeta from K on) with added diffuse functions, and with no counterpoise correction. Open shells are unrestricted, and so is a singlet where that lowers it. Each species has the spin that is lowest in ωB97M-V, which is the main method. ωB97M(2) is a double hybrid. Its second-order term can fail badly for a partly filled d shell, above all in the first row.", "CCSD(T)": "On restricted Hartree–Fock orbitals, in x2c-TZVPPall, plus MP2's change on going to x2c-QZVPPall with added diffuse functions. Hf to Hg instead have cc-pwCVTZ-PP and cc-pwCVQZ-PP, with core potentials. The valence is correlated, with any shells just under it, and the rest is frozen. It isn't extrapolated to a complete basis.", "thermal_terms": "An ideal gas at 1 bar, of rigid rotors with PBE0-D3(BJ)'s unscaled harmonic vibrations. The entropy of modes under about 100 cm⁻¹ is damped by Grimme's formula. Only one conformer counts, so entropies and free energies of floppy molecules are rough. All the methods share these terms, and the spin–orbit shift.", "charges_and_bond_orders": "Intrinsic charges and spin populations come from the DFT code's own form of intrinsic atomic orbitals, and bond orders are Wiberg–Mayer indices in similar orbitals.", "spin_orbit_coupling": "Its shift is that of self-consistent two-component PBE0, in a triple-zeta basis with spin–orbit core potentials on heavy atoms. A light degenerate radical has its first-order lowering instead, and a free F, Cl or Br atom has its hydride's shift plus that lowering (an atom's from the DFT code's built-in PBE atom)."}, "check_against_measurements": "This reaction counts as unchecked, as the check had too few cases like it. On 30 measured transition metals' bond enthalpies (nearly all to F, Cl or methyl, and none of them to Zr or Hf), ωB97M-V is off by a mean of 18 kJ/mol (4.8%), and passes the marks that were set beforehand.", "check_of_the_search": "Of 139 random reactions that were searched again, with 2.5 times the effort and other random starts, 0 of 263 species and 2 of 32 saddles came out over 4 kJ/mol lower. The largest fall in a barrier was 41 kJ/mol (13%). The reaction enthalpies moved by a mean of 0.1 kJ/mol (0.04%). That leaves out 1 whose repeat hadn't ended.", "products_less_reactants": {"enthalpy_at_298_K_kJ_per_mol": {"ωB97M-V": 292.0, "PBE0-D3(BJ)": 299.3, "r²SCAN-D4": 325.9, "ωB97M(2)": 312.8, "CCSD(T)": 308.7}, "agreement": "The 5 values agree on its sign. They span 34 kJ/mol, or 12% of ωB97M-V's.", "its_parts_kJ_per_mol": {"ωB97M-V electronic energy": 306.8, "spin–orbit shift": -5.1, "PBE0-D3(BJ) zero-point energy": -15.5, "heating to 298 K": 5.8}, "PBE0-D3(BJ)_entropy_at_298_K_J_per_mol_K": 163, "ωB97M-V_Gibbs_energy_at_1_bar_kJ_per_mol": {"298 K": 243, "500 K": 211, "700 K": 179}, "D3(BJ)_dispersion's_part_of_PBE0's_value_kJ_per_mol": 7.2}, "the_broken_bond_in_PBE0-D3(BJ)": {"ligand": "OH", "distances_Å": {"W–O": 1.872}, "bond_order": 0.97, "relaxed_force_constant_N_per_m": 365, "ligand's_intrinsic_charge_e": -0.27, "ligand's_Bader_charge_e": -0.48, "electronic_energy_to_part_the_unrelaxed_fragments_kJ_per_mol": 468, "their_relaxation_afterwards_kJ_per_mol": {"the rest": -153, "the ligand": 0}}, "ceilings_on_the_rate": {"method": "A rough ceiling, as no path was searched: the equilibrium constant, times the rate at which the two products would rejoin if every collision of hard spheres 5 Å across did so, and at most kT/h. A barrier to rejoining, a change of spin or the need to line up makes the real rate lower, perhaps by powers of ten. It's the forward rate alone, in the high-pressure limit, so a small molecule at a reactor's pressure can be far slower, and a surface far faster. The rates aren't checked against measurements, and an error of 10 kJ/mol changes one 8-fold at 300 °C. The methods share their entropies, whose error can be tenfold too, and isn't in the spread.", "200 °C": {"log10_of_the_rate_per_s": {"ωB97M-V": -13.8, "PBE0-D3(BJ)": -14.6, "r²SCAN-D4": -17.5, "ωB97M(2)": -16.1, "CCSD(T)": -15.6}, "spread_across_methods_in_powers_of_ten": 3.7, "in_ωB97M-V": {"set_by": "the products' parting", "ΔH_kJ_per_mol": 292, "log10_of_the_prefactor_of_exp(−ΔH/RT)_per_s": 18.4}}, "300 °C": {"log10_of_the_rate_per_s": {"ωB97M-V": -8.2, "PBE0-D3(BJ)": -8.8, "r²SCAN-D4": -11.3, "ωB97M(2)": -10.1, "CCSD(T)": -9.7}, "spread_across_methods_in_powers_of_ten": 3.1, "in_ωB97M-V": {"set_by": "the products' parting", "ΔH_kJ_per_mol": 291, "log10_of_the_prefactor_of_exp(−ΔH/RT)_per_s": 18.3}}, "400 °C": {"log10_of_the_rate_per_s": {"ωB97M-V": -4.3, "PBE0-D3(BJ)": -4.8, "r²SCAN-D4": -6.9, "ωB97M(2)": -5.9, "CCSD(T)": -5.6}, "spread_across_methods_in_powers_of_ten": 2.6, "in_ωB97M-V": {"set_by": "the products' parting", "ΔH_kJ_per_mol": 290, "log10_of_the_prefactor_of_exp(−ΔH/RT)_per_s": 18.2}}}, "species": [{"species": "WCl2(OH)4", "name": "dichlorotetrahydroxotungsten", "formula": "H4Cl2O4W", "spin": "singlet", "starts_relaxed": {"by the learned potential": 32, "by DFT, until clearly higher": 3}, "in_PBE0-D3(BJ)": {"bonds_to_the_centre": [{"ligand": "Cl", "count": 1, "distances_Å": {"W–Cl": 2.403}, "bond_order": 0.68, "relaxed_force_constant_N_per_m": 140, "ligand's_intrinsic_charge_e": -0.45}, {"ligand": "Cl", "count": 1, "distances_Å": {"W–Cl": 2.369}, "bond_order": 0.72, "relaxed_force_constant_N_per_m": 158, "ligand's_intrinsic_charge_e": -0.43}, {"ligand": "OH", "count": 3, "distances_Å": {"W–O": 1.869}, "bond_order": 1.01, "relaxed_force_constant_N_per_m": 395, "ligand's_intrinsic_charge_e": -0.28}, {"ligand": "OH", "count": 1, "distances_Å": {"W–O": 1.849}, "bond_order": 1.06, "relaxed_force_constant_N_per_m": 443, "ligand's_intrinsic_charge_e": -0.23}], "angles_degrees": {"Cl–W–Cl": [88], "Cl–W–O": [81, 83, 90, 93, 101, 171], "O–W–O": [89, 90, 99, 100, 161]}, "centre's_charge_e": {"intrinsic": 1.92, "Bader": 3.1}, "dipole_moment_D": 2.12, "highest_filled_level_eV": -8.4, "orbital_gap_eV": 4.82, "zero_point_energy_kJ_per_mol": 152.8, "entropy_at_298_K_J_per_mol_K": 428, "strongest_harmonic_infrared_bands_[cm⁻¹,km/mol]": [[639, 215], [654, 777], [3857, 160], [3880, 417], [3888, 158]], "atoms_Å": "W 0.000 0.000 0.000; Cl -1.381 0.360 -1.933; Cl 1.823 0.852 -1.250; O 0.194 -1.666 -0.824; H -0.167 -1.868 -1.690; O -0.634 1.689 0.404; H -1.245 2.196 -0.136; O 1.306 -0.171 1.330; H 2.205 0.108 1.135; O -1.239 -0.751 1.182; H -1.310 -1.702 1.293"}}, {"species": "WCl2(OH)3", "name": "dichlorotrihydroxotungsten", "formula": "H3Cl2O3W", "spin": "doublet", "⟨S²⟩_in_ωB97M-V": 0.753, "starts_relaxed": {"by the learned potential": 32, "by DFT, until clearly higher": 4}, "in_PBE0-D3(BJ)": {"bonds_to_the_centre": [{"ligand": "Cl", "count": 1, "distances_Å": {"W–Cl": 2.389}, "bond_order": 0.63, "relaxed_force_constant_N_per_m": 152, "ligand's_intrinsic_charge_e": -0.49}, {"ligand": "Cl", "count": 1, "distances_Å": {"W–Cl": 2.281}, "bond_order": 0.9, "relaxed_force_constant_N_per_m": 251, "ligand's_intrinsic_charge_e": -0.32}, {"ligand": "OH", "count": 2, "distances_Å": {"W–O": 1.854}, "bond_order": 1.03, "relaxed_force_constant_N_per_m": 406, "ligand's_intrinsic_charge_e": -0.29}, {"ligand": "OH", "count": 1, "distances_Å": {"W–O": 1.872}, "bond_order": 1.02, "relaxed_force_constant_N_per_m": 445, "ligand's_intrinsic_charge_e": -0.32}], "angles_degrees": {"Cl–W–Cl": [180], "Cl–W–O": [87, 93], "O–W–O": [114, 131]}, "centre's_charge_e": {"intrinsic": 1.71, "Bader": 2.68}, "centre's_intrinsic_spin_population": 0.88, "dipole_moment_D": 2.39, "highest_filled_level_eV": -6.46, "orbital_gap_eV": 2.79, "zero_point_energy_kJ_per_mol": 114.7, "entropy_at_298_K_J_per_mol_K": 407, "strongest_harmonic_infrared_bands_[cm⁻¹,km/mol]": [[425, 204], [604, 586], [686, 134], [898, 150], [3869, 321]], "atoms_Å": "W 0.000 0.000 0.000; Cl 0.849 -1.025 -1.984; Cl -0.814 0.977 1.893; O 0.583 1.609 -0.713; H 1.183 1.640 -1.463; O 0.903 -1.320 0.937; H 1.564 -1.876 0.517; O -1.701 -0.517 -0.587; H -1.702 -0.990 -1.428"}}, {"species": "OH", "name": "hydroxyl radical", "formula": "HO", "smiles": "[OH]", "spin": "doublet", "⟨S²⟩_in_ωB97M-V": 0.753}], "run_times": ["search over shapes, conformers and spins, with the learned potential OrbMol-v2, 3 runs (2 to 11 atoms): 14 to 112 s each on 4 vCPUs (AMD EPYC, Intel Xeon).", "PBE0-D3(BJ) relaxations and vibrations, in the DFT code, 2 runs (9 to 11 atoms): 463 to 1,200 s each on 8 vCPUs (AMD EPYC).", "single points in four functionals, with PBE0's charges and bond orders, in the DFT code, 2 runs (9 to 11 atoms): 108 to 192 s each on 8 vCPUs (AMD EPYC).", "PBE0-D3(BJ) relaxations and vibrations, in the DFT code (2 atoms): 5 s on 4 vCPUs (AMD EPYC).", "single points in four functionals, with PBE0's charges and bond orders, in the DFT code (2 atoms): 8 s on 4 vCPUs (AMD EPYC).", "PBE0 single points without and with spin–orbit coupling, in the DFT code, 3 runs (2 to 11 atoms): 4 to 78 s each on 4 vCPUs (AMD EPYC).", "CCSD(T) in a triple-zeta basis, and MP2 in a quadruple-zeta one, in the DFT code, 2 runs (9 to 11 atoms): 215 to 961 s each on 16 vCPUs (AMD EPYC).", "CCSD(T) in a triple-zeta basis, and MP2 in a quadruple-zeta one, in the DFT code (2 atoms): 3 s on 4 vCPUs (AMD EPYC).", "PBE0-D3(BJ) single points of the two unrelaxed fragments, in the DFT code (9 atoms): 37 s on 4 vCPUs (AMD EPYC)."]}